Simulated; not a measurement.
{"formula": "C36H26N8", "space_group": "P-1", "property": "relaxed structure and formation energy", "method": {"name": "r²SCAN+rVV10", "program": "dft", "known_error": "On molecular and organic crystals with hydrogen in our tests, none with a Hubbard U, it put 14 formation energies 0.1 eV per atom below their measured enthalpies, and made volumes 5% too small, on average. Its competing phases and elements may have used any of our builds. Put on one zero, their energies agreed within 0.13 meV per atom in nine of ten, but about one magnetic run in fifty ended in another state."}, "notes": ["The hull is built from a list of measured and predicted phases of these elements, in the same method. Most of those were relaxed by a learned potential and then loosely by DFT, which in a few left the potential's cell as it was.", "The formation energy leaves out zero-point energy, which matters with so much hydrogen.", "The cohesive energy is relative to free atoms, and not to free molecules.", "An organic compound can lie far above the hull and still keep, since its bonds change only over high barriers.", "The groups are judged by their atoms' distances, and leave out bonds to metals.", "A label such as C1 counts that element's sites, in the structure's order.", "The formation energy is relative to graphite, H₂ molecules and N₂ molecules.", "Our list of phases has no other structure of this formula, so none was compared."], "caution": "Some of these results are doubtful; see the notes after them.", "values": {"formation_energy_eV_per_atom": 0.024, "energy_above_hull_meV_per_atom": 199, "cohesive_energy_eV_per_atom": 5.36, "band_gap_eV": 1.97, "gap_is_direct": false, "least_direct_gap_eV": 2.21, "density_g_per_cm3": 1.44, "volume_Å3_per_atom": 9.43, "magnetic_order": "none", "covalent_groups_of_non_metals_per_formula_unit": {"C36H26N8": 1}, "dimensions_of_bonding": 0, "is_polar": false, "nearest_neighbours_Å": {"C–H": 1.08, "C–N": 1.32, "C–C": 1.38}, "neighbours": {"C1 and C15": "3 C at 1.39 to 1.50 Å", "C2, C6, C7, C8, C9, C12, C13, C14, C17 and C18": "1 H at 1.08 to 1.09 Å and 2 C at 1.38 to 1.40 Å (C–C–C 120 to 121°)", "C3 and C5": "1 N at 1.35 to 1.37 Å and 2 C at 1.41 to 1.47 Å", "C4 and C16": "2 N at 1.32 to 1.39 Å and 1 C at 1.41 to 1.44 Å", "C10": "2 H at 1.09 Å (109° apart), 1 N at 1.46 Å and 1 C at 1.50 Å (N–C–C 116°)", "C11": "1 H at 1.09 Å and 2 N at 1.33 Å (N–C–N 128°)", "H1, H2, H3, H4, H5, H6, H7, H8, H9, H10, H11, H12 and H13": "1 C at 1.08 to 1.09 Å", "N1, N2 and N4": "2 C at 1.32 to 1.37 Å (105 to 120° apart)", "N3": "3 C (1 at 1.37, 1 at 1.39 and 1 at 1.46 Å)"}, "lowest_mixture_of_other_formulas": [{"formula": "C", "share_of_atoms": 0.507}, {"formula": "NH3", "space_group": "P2_13", "share_of_atoms": 0.457, "formation_energy_eV_per_atom": -0.365, "structure_is_from": "the Materials Project"}, {"formula": "CH4", "space_group": "I-43m", "share_of_atoms": 0.036, "formation_energy_eV_per_atom": -0.258, "structure_is_from": "the Materials Project"}], "energy_above_that_mixture_meV_per_atom": 199}, "structure": {"cell": {"a": 5.621, "b": 8.481, "c": 14.342, "alpha": 103.97, "beta": 91.34, "gamma": 95.3}, "sites": [["C", "2i", -0.0003, 0.0217, 0.2882], ["C", "2i", 0.0078, 0.8718, 0.0918], ["C", "2i", 0.0173, 0.8966, 0.61], ["C", "2i", 0.0773, 0.3101, 0.5358], ["C", "2i", 0.1417, 0.2346, 0.4425], ["C", "2i", 0.1776, 0.1734, 0.8541], ["C", "2i", 0.1822, 0.0989, 0.757], ["C", "2i", 0.1879, 0.0648, 0.2336], ["C", "2i", 0.1906, 0.9901, 0.1362], ["C", "2i", 0.2168, 0.5649, 0.6593], ["C", "2i", 0.2433, 0.8638, 0.4743], ["C", "2i", 0.3023, 0.5472, 0.1839], ["C", "2i", 0.3248, 0.6507, 0.8346], ["C", "2i", 0.3431, 0.4481, 0.0946], ["C", "2i", 0.3668, 0.5518, 0.7448], ["C", "2i", 0.3989, 0.4403, 0.4968], ["C", "2i", 0.4478, 0.5471, 0.2637], ["C", "2i", 0.4693, 0.6504, 0.9145], ["H", "2i", 0.0092, 0.8152, 0.0155], ["H", "2i", 0.027, 0.5543, 0.6744], ["H", "2i", 0.157, 0.6246, 0.1924], ["H", "2i", 0.1798, 0.7286, 0.8416], ["H", "2i", 0.2311, 0.4489, 0.0321], ["H", "2i", 0.2643, 0.6842, 0.6452], ["H", "2i", 0.3193, 0.2674, 0.8868], ["H", "2i", 0.327, 0.1325, 0.715], ["H", "2i", 0.3296, 0.1577, 0.2673], ["H", "2i", 0.336, 0.0259, 0.0949], ["H", "2i", 0.4002, 0.9085, 0.4416], ["H", "2i", 0.4103, 0.6229, 0.3328], ["H", "2i", 0.4349, 0.727, 0.9842], ["N", "2i", 0.1116, 0.7338, 0.4198], ["N", "2i", 0.2077, 0.9435, 0.5643], ["N", "2i", 0.2416, 0.4424, 0.5699], ["N", "2i", 0.344, 0.3178, 0.4204]], "relaxed_in": "r²SCAN+rVV10", "before_relaxation": {"source": "a measured one from the Crystallography Open Database", "space_group": "P-1", "cell": {"a": 5.646, "b": 8.78, "c": 14.507, "alpha": 104.26, "beta": 91.69, "gamma": 96.25}, "sites": [["C", "2i", 0.0013, 0.0247, 0.2909], ["C", "2i", 0.0131, 0.8736, 0.0981], ["C", "2i", 0.0174, 0.893, 0.608], ["C", "2i", 0.0776, 0.3114, 0.5353], ["C", "2i", 0.1407, 0.2372, 0.4436], ["C", "2i", 0.1676, 0.1722, 0.8494], ["C", "2i", 0.1756, 0.0971, 0.7537], ["C", "2i", 0.1848, 0.0677, 0.2376], ["C", "2i", 0.1902, 0.9925, 0.1415], ["C", "2i", 0.2192, 0.5625, 0.6579], ["C", "2i", 0.2414, 0.8612, 0.4743], ["C", "2i", 0.3072, 0.547, 0.1851], ["C", "2i", 0.3329, 0.6479, 0.8314], ["C", "2i", 0.3441, 0.4497, 0.0972], ["C", "2i", 0.3705, 0.5505, 0.7426], ["C", "2i", 0.398, 0.4405, 0.4968], ["C", "2i", 0.4505, 0.5467, 0.2647], ["C", "2i", 0.4748, 0.6468, 0.9107], ["H", "2i", 0.0162, 0.8215, 0.0306], ["H", "2i", 0.0469, 0.5503, 0.6714], ["H", "2i", 0.1809, 0.6157, 0.1917], ["H", "2i", 0.2068, 0.7147, 0.8372], ["H", "2i", 0.2448, 0.4516, 0.0416], ["H", "2i", 0.2654, 0.6682, 0.6452], ["H", "2i", 0.294, 0.2557, 0.8785], ["H", "2i", 0.3075, 0.129, 0.7167], ["H", "2i", 0.3109, 0.1511, 0.2666], ["H", "2i", 0.3222, 0.0251, 0.1047], ["H", "2i", 0.3826, 0.9024, 0.4451], ["H", "2i", 0.4225, 0.6151, 0.3255], ["H", "2i", 0.4463, 0.7143, 0.9724], ["N", "2i", 0.1106, 0.7322, 0.4203], ["N", "2i", 0.2068, 0.9411, 0.5635], ["N", "2i", 0.2422, 0.4427, 0.5689], ["N", "2i", 0.344, 0.3201, 0.4214]]}}, "measured": ["Measured at 150 K: a = 5.646 Å, b = 8.780 Å, c = 14.507 Å, α = 104.26°, β = 91.69° and γ = 96.25° (Cerna et al., Organic letters, 2006; COD 1506289). The relaxed volume is 4.6% smaller. In the measured cell, the relaxed fractional coordinates put every atom but H within 0.10 Å of its measured place, and every H within 0.22 Å. A measured place of H is often rough, above all where it was found with X-rays, which hardly see H and put it too near the atom that it is bonded to."], "notes_on_the_results": {"notes": ["DFT reaches this structure both by itself and after a learned potential has taken the relaxation's first steps. No distortion of lower symmetry was looked for, except any that an order of spins or orbitals brings, so the crystal may be unstable against one.", "The strongest bonds, judged by their lengths, form separate C₃₆H₂₆N₈ groups, and the shortest contact between those is H–H at 2.19 Å. Between atoms other than H it is C–C at 3.06 Å.", "No moments survive from a start with parallel spins.", "The band gap is indirect, from the zone-boundary point k = (0, 0, 0.5) to the zone-boundary point k = (0.5, −0.5, 0.5). The least direct gap lies at the zone-boundary point k = (0.5, −0.5, 0.5). Here k is in the reciprocal axes of the conventional cell.", "In our tests on crystals of molecules, so narrow a gap in r²SCAN+rVV10 was typically 25 to 40% narrower than HSE06's, which may itself be too narrow."]}, "run_times": {"relaxation_and_ground_state": ["The learned potential PET-MAD, first guess at the structure, which DFT may not use (70 atoms): 68 s on 4 vCPUs (AMD EPYC).", "r²SCAN+rVV10 single point, 2 runs (70 atoms, spin-polarised): 12 s (18 k-points) and 19 s (24 k-points) on 16 vCPUs (AMD EPYC).", "r²SCAN+rVV10 relaxation, 5 runs (70 atoms): from 11 s (24 k-points, 2 steps) to 52 s (64 k-points, 2 steps) on 16 vCPUs, summing to 2.6 min.", "r²SCAN+rVV10 single point with band energies, 3 runs (70 atoms, 24 k-points): from 16 s (bands at 15 k-points) to 71 s (bands at 103 k-points) on 16 vCPUs, summing to 1.9 min.", "Together these used 84 vCPU-minutes."]}}